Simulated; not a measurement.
{"material": "amorphous SiO₂/largely crystalline HfO₂ with an oxide layer of 75% Ho and 25% Ce", "family": "dipole layers between amorphous silica and largely crystalline hafnia", "design": {"dopant": "Ho", "codopant": "Ce", "share": 25}, "added_cations_1e14_per_cm2": {"Ce": 1.81, "Ho": 5.44}, "method": "Learned potentials made this structure. NEP89 quenched the two films, and PET-MAD relaxed them, and then, with every mass set to 25 u, melted the middle of the stack at 5000 K, held it at 3200 K for 4.5 ps, cooled it to 1400 K in 9 ps and then to 100 K, and relaxed it. r²SCAN in our DFT code at 500 eV (PAW, Γ point, dipole correction) then relaxed it for up to 12 steps, towards 0.12 eV/Å. Atoms tagged 0 stayed where the potentials put them, and those tagged 2 moved as one body. The undoped stacks' and crystalline oxides' values were calculated beforehand in our DFT code, with the same PAW files. A threshold shift is the vacuum step of a blank, which is the same stack with a layer of HfO₂, less this stack's. The learned potential is poor for open 4f shells, so it melted Y in place of Ho, and only the DFT relaxation tells the two apart. There Ho is trivalent, with its 4f electrons held in the core, so their levels are left out of the gap.", "check_against_measurements": "This method missed its check: for six elements, differences between mean shifts were 0.32 V off, where 0.25 was allowed and predicting no change gives 0.44. That supports a large change's direction, and not its size. The other quantities are unchecked. No measured shift was compared for Ce. No measured shift was compared for Ho.", "limits": "There is no silicon channel, gate metal or fixed charge, and the layer was put at the interface by hand. The potentials have no explicit long-range electrostatics. PET-MAD's energies favour large dipoles more than r²SCAN's do, so it probably exaggerates differences between layers. The slab's free faces can set its gap. The melt's height is fixed by an assumed volume for each oxide, which the added thickness mostly repeats.", "note": "This is one small glass. Its step scatters from glass to glass by 0.6 to 1.2 V, depending on the layer, so only the mean of many is a prediction. A state's shares are as our DFT code divides it among the atoms, and another division would give other shares.", "caution": "Some of these results are doubtful; see the notes after them.", "zero_of_the_shifts": "The blank only adds HfO₂ to HfO₂, which should shift nothing, yet its vacuum step lies 0.26 ± 0.05 V from that of the stack with no layer, for an unknown cause. So the zero of these shifts is unsure by about that much, and those from the blank were mostly more negative than the measured ones.", "threshold_shift_of_all_cells_V": {"mean": -0.411, "standard_error": 0.067, "cells": 126, "mean_from_the_stack_with_no_layer": -0.133}, "r2SCAN": {"vacuum_step_hafnia_less_silica_eV": -1.069, "slab_gap_eV": 1.154, "highest_filled_state_shares": {"O": 0.96, "Si": 0.0, "Hf": 0.04, "Ce": 0.0, "Ho": 0.0}, "lowest_empty_state_shares": {"O": 0.05, "Si": 0.0, "Hf": 0.0, "Ce": 0.95, "Ho": 0.0}, "threshold_shift_V": -0.611, "largest_force_left_eV_per_angstrom": 0.294, "dopants": {"Ce": {"effective_coordination_number": 5.35, "oxygen_bond_angstrom": 2.271, "share_of_its_oxygens_on_Si": 0.33, "share_of_its_oxygens_on_Hf": 0.67}, "Ho": {"effective_coordination_number": 5.21, "oxygen_bond_angstrom": 2.246, "share_of_its_oxygens_on_Si": 0.28, "share_of_its_oxygens_on_Hf": 0.68}}, "Si_O_Si_bridges": 44, "oxygens_on_one_Si": 8, "O_O_bonds": 0}, "structure_from_the_learned_potentials": {"cell_angstrom": [10.5, 10.5, 29.0], "elements": "O O Si O O Si O Si Si O O O Si O O O O O O O O O O Si O O O O O Si Si O Si Si O O O O Si O O O O Si Si O Si Si Si O O Si Si O Si O O O Si O O O Si O Si O O Si O O O Si O O Hf O O O Hf O Hf O O O O O O Hf O O Hf O O O O O Hf O Hf O Hf O Hf O Hf Hf O Hf Hf Hf O Hf O O Hf O O Hf O Hf O Hf O O O O O O O O Hf Hf O Hf O O O O Hf O Hf O O O O O O O O O O O Ce Ho Ho O O Ho Ho Ho Ho O O Ce O", "tags": "101110010000011110111100011001100101111000100010100000101101001000011010121221211211122112111121122211222212222121212122112212211112111222211212111111111111111111111", "positions_angstrom": [[6.793, 7.867, 11.244], [4.267, 9.809, 8.624], [2.075, 2.784, 10.355], [9.678, 3.696, 13.277], [0.588, 2.658, 11.032], [1.011, 0.326, 6.576], [6.202, 9.382, 6.703], [10.075, 9.15, 12.222], [4.406, 6.244, 7.045], [1.91, 1.123, 5.475], [3.037, 5.492, 7.436], [6.726, 3.792, 5.016], [10.164, 8.204, 6.464], [1.146, 6.681, 9.82], [0.344, 7.708, 12.168], [3.17, 0.813, 12.626], [8.913, 4.067, 10.799], [7.624, 4.59, 7.434], [2.617, 9.548, 10.549], [8.958, 1.479, 15.21], [2.686, 6.552, 14.398], [2.639, 1.411, 9.708], [8.337, 10.475, 7.694], [10.288, 6.881, 9.005], [7.386, 8.302, 8.742], [1.984, 3.918, 9.207], [8.994, 9.298, 10.973], [5.408, 3.419, 7.297], [9.9, 5.67, 7.999], [2.4, 9.992, 12.116], [6.481, 7.812, 12.846], [10.489, 1.35, 7.282], [3.357, 1.663, 6.002], [1.219, 6.559, 11.417], [8.288, 2.269, 6.362], [2.98, 8.83, 13.122], [2.782, 6.611, 11.771], [0.792, 10.234, 12.225], [8.023, 8.149, 10.248], [9.252, 4.658, 5.512], [2.946, 2.609, 7.283], [0.332, 9.541, 5.85], [5.014, 7.106, 13.046], [2.288, 4.052, 7.611], [7.985, 3.82, 6.043], [8.599, 2.178, 8.998], [7.883, 2.88, 10.301], [4.647, 9.438, 7.082], [2.828, 10.394, 9.158], [0.233, 6.815, 5.829], [1.908, 10.267, 7.801], [6.268, 4.406, 8.287], [8.918, 1.454, 7.6], [4.84, 5.424, 5.679], [2.978, 2.386, 13.037], [10.433, 8.205, 8.078], [7.624, 6.865, 13.54], [6.569, 3.711, 9.714], [7.622, 9.087, 7.357], [9.075, 6.93, 10.078], [4.16, 0.255, 6.229], [5.475, 5.844, 8.254], [10.191, 3.82, 11.75], [4.175, 7.852, 6.835], [10.364, 5.351, 6.467], [8.543, 8.26, 6.304], [1.026, 4.237, 6.61], [3.411, 7.241, 13.116], [7.602, 1.913, 11.56], [4.233, 2.712, 5.085], [9.263, 9.452, 13.585], [5.255, 3.833, 5.701], [3.575, 7.842, 16.821], [6.728, 0.839, 23.924], [6.43, 2.709, 19.539], [6.732, 4.339, 23.934], [1.477, 0.837, 23.925], [2.887, 9.615, 19.071], [2.773, 9.58, 23.556], [5.961, 7.84, 15.554], [7.045, 6.301, 19.826], [9.498, 2.587, 22.165], [10.064, 8.038, 17.236], [4.288, 4.591, 16.698], [5.43, 7.857, 20.331], [9.17, 7.839, 23.977], [6.776, 6.086, 21.972], [1.16, 6.032, 19.901], [1.931, 3.455, 16.313], [6.773, 9.589, 21.967], [10.406, 2.372, 19.406], [1.031, 5.448, 17.899], [6.047, 1.219, 14.88], [0.307, 7.737, 20.263], [6.778, 2.595, 21.97], [0.666, 5.137, 11.954], [2.865, 4.114, 18.008], [1.525, 6.083, 21.972], [2.775, 2.583, 23.558], [6.729, 7.84, 23.926], [6.592, 9.58, 19.808], [10.387, 6.584, 15.106], [8.025, 9.586, 23.551], [4.245, 9.582, 22.165], [0.111, 0.837, 22.451], [8.026, 2.585, 23.555], [8.425, 2.69, 19.152], [8.025, 6.086, 23.558], [2.774, 6.081, 23.56], [0.11, 7.836, 22.452], [3.918, 7.833, 23.983], [5.125, 2.771, 15.758], [3.923, 4.331, 23.984], [8.014, 8.151, 19.808], [5.359, 7.833, 22.455], [5.366, 9.474, 18.182], [4.248, 6.083, 22.172], [3.604, 1.011, 18.754], [1.477, 7.833, 23.928], [0.114, 4.336, 22.455], [4.06, 1.161, 16.827], [3.977, 7.958, 18.742], [9.17, 0.833, 23.976], [9.497, 9.587, 22.159], [5.434, 0.904, 20.163], [3.918, 0.828, 23.978], [1.528, 2.593, 21.971], [4.059, 2.942, 14.076], [1.968, 2.28, 18.73], [5.805, 6.506, 18.228], [8.163, 1.239, 17.075], [5.364, 4.335, 22.459], [7.488, 9.965, 16.296], [5.756, 6.037, 16.338], [4.36, 2.974, 18.911], [4.25, 2.586, 22.171], [1.524, 9.584, 21.969], [9.173, 4.334, 23.978], [5.359, 0.833, 22.453], [0.34, 4.253, 20.295], [9.648, 5.952, 17.209], [1.481, 4.336, 23.933], [6.345, 4.335, 15.209], [9.498, 6.086, 22.168], [6.532, 9.311, 13.499], [7.975, 0.088, 18.842], [6.091, 4.489, 20.257], [6.523, 2.404, 17.424], [10.489, 0.703, 20.332], [10.143, 1.252, 17.648], [9.787, 4.276, 15.995], [8.676, 5.673, 18.898], [1.128, 4.691, 14.739], [1.571, 8.078, 15.856], [0.693, 1.479, 15.643], [1.553, 10.099, 15.57], [1.545, 2.59, 13.788], [8.354, 8.234, 15.261], [9.848, 9.357, 19.156], [8.266, 4.9, 14.424], [7.704, 0.75, 13.457], [7.841, 6.233, 16.252], [3.032, 3.194, 11.609], [5.263, 9.785, 15.887], [3.064, 6.057, 19.255]]}, "structure_after_r2SCAN": {"cell_angstrom": [10.5, 10.5, 29.0], "elements": "O O Si O O Si O Si Si O O O Si O O O O O O O O O O Si O O O O O Si Si O Si Si O O O O Si O O O O Si Si O Si Si Si O O Si Si O Si O O O Si O O O Si O Si O O Si O O O Si O O Hf O O O Hf O Hf O O O O O O Hf O O Hf O O O O O Hf O Hf O Hf O Hf O Hf Hf O Hf Hf Hf O Hf O O Hf O O Hf O Hf O Hf O O O O O O O O Hf Hf O Hf O O O O Hf O Hf O O O O O O O O O O O Ce Ho Ho O O Ho Ho Ho Ho O O Ce O", "tags": "101110010000011110111100011001100101111000100010100000101101001000011010121221211211122112111121122211222212222121212122112212211112111222211212111111111111111111111", "positions_angstrom": [[6.738, 7.795, 11.151], [4.267, 9.809, 8.624], [2.037, 2.746, 10.308], [9.721, 3.698, 13.22], [0.548, 2.602, 10.976], [1.011, 0.326, 6.576], [6.202, 9.382, 6.703], [10.112, 9.072, 12.167], [4.406, 6.244, 7.045], [1.91, 1.123, 5.475], [3.037, 5.492, 7.436], [6.726, 3.792, 5.016], [10.164, 8.204, 6.464], [1.175, 6.662, 9.753], [0.403, 7.65, 12.09], [3.205, 0.74, 12.558], [8.913, 4.09, 10.764], [7.624, 4.59, 7.434], [2.594, 9.488, 10.496], [9.172, 1.399, 14.97], [2.626, 6.434, 14.247], [2.623, 1.378, 9.69], [8.337, 10.475, 7.694], [10.288, 6.881, 9.005], [7.386, 8.302, 8.742], [1.951, 3.904, 9.191], [8.994, 9.253, 10.949], [5.408, 3.419, 7.297], [9.9, 5.67, 7.999], [2.42, 9.918, 12.062], [6.469, 7.79, 12.757], [10.489, 1.35, 7.282], [3.357, 1.663, 6.002], [1.284, 6.502, 11.34], [8.288, 2.269, 6.362], [3.049, 8.762, 13.027], [2.856, 6.561, 11.65], [0.815, 10.176, 12.192], [8.015, 8.109, 10.228], [9.252, 4.658, 5.512], [2.946, 2.609, 7.283], [0.332, 9.541, 5.85], [5.031, 7.04, 13.085], [2.288, 4.052, 7.611], [7.985, 3.82, 6.043], [8.599, 2.178, 8.998], [7.888, 2.896, 10.278], [4.647, 9.438, 7.082], [2.824, 10.37, 9.145], [0.233, 6.815, 5.829], [1.908, 10.267, 7.801], [6.268, 4.406, 8.287], [8.918, 1.454, 7.6], [4.84, 5.424, 5.679], [2.979, 2.315, 12.942], [10.433, 8.205, 8.078], [7.659, 6.897, 13.413], [6.564, 3.716, 9.713], [7.622, 9.087, 7.357], [9.076, 6.897, 10.073], [4.16, 0.255, 6.229], [5.475, 5.844, 8.254], [10.204, 3.807, 11.685], [4.175, 7.852, 6.835], [10.364, 5.351, 6.467], [8.543, 8.26, 6.304], [1.026, 4.237, 6.61], [3.414, 7.163, 13.036], [7.641, 1.918, 11.522], [4.233, 2.712, 5.085], [9.287, 9.364, 13.511], [5.255, 3.833, 5.701], [3.792, 7.405, 16.493], [6.828, 0.748, 23.559], [6.558, 2.591, 19.231], [6.831, 4.247, 23.569], [1.576, 0.746, 23.56], [2.868, 9.344, 18.588], [2.872, 9.488, 23.191], [6.122, 7.929, 15.404], [7.102, 6.203, 19.515], [9.598, 2.495, 21.8], [9.92, 8.016, 16.939], [4.25, 4.476, 16.483], [5.484, 7.763, 19.979], [9.269, 7.747, 23.612], [6.876, 5.994, 21.607], [1.223, 5.979, 19.512], [1.797, 3.313, 16.311], [6.872, 9.497, 21.602], [10.579, 2.216, 19.069], [1.095, 5.812, 17.434], [6.172, 1.297, 14.564], [0.358, 7.669, 19.916], [6.877, 2.504, 21.605], [0.732, 5.077, 11.852], [3.001, 3.903, 17.89], [1.624, 5.992, 21.607], [2.874, 2.491, 23.193], [6.828, 7.749, 23.561], [6.654, 9.486, 19.449], [10.344, 6.419, 14.893], [8.124, 9.494, 23.186], [4.344, 9.49, 21.8], [0.21, 0.745, 22.086], [8.125, 2.493, 23.19], [8.568, 2.56, 18.765], [8.125, 5.994, 23.192], [2.873, 5.989, 23.195], [0.21, 7.744, 22.086], [4.018, 7.741, 23.618], [5.231, 2.798, 15.536], [4.022, 4.24, 23.619], [8.055, 8.052, 19.43], [5.458, 7.742, 22.09], [5.328, 9.453, 17.873], [4.347, 5.992, 21.807], [3.762, 0.718, 18.4], [1.576, 7.741, 23.562], [0.213, 4.245, 22.09], [4.129, 1.058, 16.461], [4.07, 7.768, 18.414], [9.269, 0.742, 23.611], [9.596, 9.496, 21.794], [5.524, 0.781, 19.842], [4.017, 0.736, 23.613], [1.627, 2.501, 21.606], [4.043, 2.914, 13.954], [2.139, 1.978, 18.514], [5.853, 6.399, 17.925], [8.318, 1.264, 16.814], [5.464, 4.244, 22.094], [7.534, 10.06, 15.964], [5.583, 6.099, 16.026], [4.5, 2.757, 18.564], [4.349, 2.494, 21.806], [1.623, 9.492, 21.604], [9.272, 4.243, 23.613], [5.458, 0.742, 22.088], [0.555, 4.142, 19.823], [9.557, 5.89, 17.012], [1.58, 4.244, 23.568], [6.274, 4.426, 14.914], [9.597, 5.994, 21.803], [6.487, 9.336, 13.282], [8.016, 0.015, 18.504], [6.157, 4.372, 19.892], [6.637, 2.391, 17.112], [10.541, 0.576, 20.008], [10.285, 1.052, 17.386], [9.667, 4.187, 15.904], [8.773, 5.517, 18.761], [1.047, 4.52, 14.701], [1.573, 7.752, 15.833], [0.846, 1.185, 15.452], [1.591, 9.762, 15.458], [1.552, 2.459, 13.712], [8.415, 8.211, 15.181], [9.879, 9.276, 18.842], [8.244, 4.951, 14.256], [7.845, 0.692, 13.306], [7.792, 6.199, 16.062], [3.007, 3.152, 11.545], [5.379, 9.855, 15.473], [3.152, 5.837, 18.974]]}, "notes_on_the_results": {"known_limit": "Where our DFT code holds a lanthanide's 4f shell in the core, it uses pslibrary's PAW files with an added f projector. That projector was set by agreement with VASP, so a repeat in VASP isn't wholly independent. "}, "run_times": ["melt and quench of 2 cells with the learned potential PET-MAD, 64 runs (165 atoms): 2,097 to 5,542 s each on 4 vCPUs (AMD EPYC, Intel Xeon).", "r²SCAN relaxation in our DFT code, 128 runs (165 atoms): 341 to 6,477 s each on 16 vCPUs (AMD EPYC, Intel Xeon).", "HSE06 single point in our DFT code, 4 runs (165 atoms): 601 to 777 s each on 16 vCPUs (AMD EPYC)."]}